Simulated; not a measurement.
{"step": "SiH* → H* + Si*", "face": "Ru(10-11)", "about": "Part of a network of reactions for the thermal atomic layer deposition of Ru on itself. The slab was cut from the crystal at rev-vdW-DF2's lattice (a = 2.711, c = 4.276 Å), and is 6.5 Å thick, with its lowest 50% of atoms held. In rev-vdW-DF2 its surface energy is 10% above that of the lowest face that was tried, (0001). In rev-vdW-DF2's tests of this slab with Cl, CO and an adatom, a finer k-mesh than the energies' moved an energy of adsorption by up to 0.02 eV (1.0%), a wider cell (where the site was the same) by 0.008 eV (0.4%), and more held layers by 0.09 eV (4.8%), where the percentages are of those energies' mean size.", "method": "Plane-wave PAW DFT in our DFT code. rev-vdW-DF2 made the structures and vibrations, from starts that learned potentials proposed, and r²SCAN+rVV10, optB88-vdW and RPBE are single points on those structures. optB88-vdW is close kin to rev-vdW-DF2, so their agreement shows little, and RPBE has no dispersion, so it binds large fragments too weakly. A star marks what is adsorbed. Each fragment is alone in its cell on a clean face, where a film that grows is crowded and rough. Energies are electronic, with no zero-point energy unless they say so. The slab is Ru56, with its lowest 28 atoms held, in a cell of 0.93 nm² by 22.5 Å, with a dipole correction. Its k-mesh is 2×2 shifted for structures and 3×3 for energies, which are extrapolated from a Gaussian smearing of 0.2 eV. Each energy had a search for lower electronic states. rev-vdW-DF2's also tested for a magnet, and the other methods have spin only where it found one. Wavenumbers are with the slab held still, so by the reduced mass the stretch of a bond to one of its atoms is too low, by up to about half where that atom is much the lighter. Reactants and products are each at their lowest found, and apart, from runs that aren't among those timed here. Atoms count as bonded within 1.22 times the sum of their covalent radii plus 0.1 Å, and hollows of different stacking aren't told apart.", "search": "The learned potential PET-MAD began 18 scans and 40 guesses with the bonds half made, and refined the lowest, which it also tried at 24 other places. Another learned potential climbed from 32 copies of the lowest tops. DFT tried 1 of the lowest paths, and a lower one may exist. Moves between sites and conformers are taken to be faster than the step. One calculator jumped between all these structures, which is the likely cause of any warning on its trajectory's energy.", "known_errors": ["Against 15 barriers of small molecules on Ru, Rh, Ir and NiAl, derived from measurements (three are those of functionals that match molecular beams, one of them RPBE), the mean absolute error was 0.41 eV (46% of the mean size) in rev-vdW-DF2, 0.50 (55%) in r²SCAN+rVV10, 0.35 (39%) in optB88-vdW and 0.16 (18%) in RPBE. On average rev-vdW-DF2 put the 7 from the gas 0.56 eV (77%) too low, the 5 splittings on the surface 0.29 eV (31%) too low and the 3 recombinations 0.28 eV (22%) too high. In rev-vdW-DF2, 29 differences between them of over 0.2 eV (0.87 on average) were 58% off, and 86% had the right sign. So rev-vdW-DF2 missed our pass mark (0.2 eV and 25%, with differences under 50% off and 85% right in sign). RPBE met it. Trends between faces are barely tested. No measured case had a halogen, a precursor or a large ligand, or was on Mo or a silicide.", "A random 162 steps were searched again on PET-MAD alone, about three times as hard and from another seed. In rev-vdW-DF2 its top was over 0.1 eV lower (about 14% of a typical barrier) in 24, and that much higher in 11. Only 10 of the lower ones were converged saddles that lead to the products, and those were at most 0.5 eV lower.", "As a test of the program alone, VASP made r²SCAN+rVV10 single points on the same structures for 1099 steps of smaller fragments without spin. Its barriers differed from our DFT code's by a mean 0.004 eV (0.6% of their mean size), and by at most 0.03."], "outcome": "The top is a saddle that was converged on DFT's forces, with a negative curvature along its mode. DFT relaxations from its two sides gave the structures before and after it. Those could stop at 0.05 eV/Å, so either may be a shelf and no true minimum. The saddle's mode hardly changes the reacting Si–H distance, so it's mainly another motion, such as a turn, a slide or an approach to the slab.", "top_above_the_reactants_eV": {"rev-vdW-DF2": 0.51, "r²SCAN+rVV10": 0.5, "optB88-vdW": 0.54, "RPBE": 0.57, "range": "0.07 eV, 13% of their mean size (0.04 eV without RPBE)"}, "reaction_energy_eV": {"rev-vdW-DF2": -0.35, "r²SCAN+rVV10": -0.42, "optB88-vdW": -0.27, "RPBE": -0.23, "range": "0.19 eV, 60% of their mean size (0.15 eV without RPBE)", "signs": "agree"}, "rates": {"about": "By transition-state theory, at kT/h over the highest in free energy of the top and the two sides, with no tunnelling, diffusion or count of equivalent paths. Where two fragments meet, a constant is per site, and is to be multiplied by both coverages. The adsorbate's atoms vibrate harmonically on a rigid slab, with imaginary modes and those under 50 cm⁻¹ raised to that, which understates the entropy of what is loosely bound.", "°C": [200, 300, 400], "forward": {"rev-vdW-DF2_zero_point_change_to_the_top_eV": -0.05, "rev-vdW-DF2_prefactor_over_the_top_at_300_°C_per_s": "8.8e+12", "log10_rate_constant_per_s": {"rev-vdW-DF2": [8.1, 9.0, 9.6], "r²SCAN+rVV10": [8.1, 9.0, 9.6], "optB88-vdW": [7.7, 8.7, 9.3], "RPBE": [7.4, 8.4, 9.1], "range": [0.7, 0.6, 0.5], "range_without_RPBE": [0.4, 0.3, 0.3]}}, "backward": {"rev-vdW-DF2_zero_point_change_to_the_top_eV": -0.03, "rev-vdW-DF2_prefactor_over_the_top_at_300_°C_per_s": "1.3e+13", "log10_rate_constant_per_s": {"rev-vdW-DF2": [4.2, 5.8, 6.9], "r²SCAN+rVV10": [3.6, 5.3, 6.5], "optB88-vdW": [4.7, 6.2, 7.3], "RPBE": [4.8, 6.3, 7.4], "range": [1.2, 1.0, 0.9], "range_without_RPBE": [1.1, 0.9, 0.8]}}}, "in_rev-vdW-DF2": {"apart": {"SiH*": "Si to 4 Ru", "H*": "H to 3 Ru", "Si*": "Si to 4 Ru"}, "along_the_path": {"before": {"eV_against_the_top_on_the_structures_mesh": -0.52, "parting_Si1–H2_Å": 1.5, "bonded": "Si to 4 Ru"}, "top": {"eV_against_the_top_on_the_structures_mesh": 0.0, "parting_Si1–H2_Å": 1.56, "bonded": "Si to 4 Ru"}, "after": {"eV_against_the_top_on_the_structures_mesh": -0.85, "parting_Si1–H2_Å": 3.67, "bonded": "Si to 4 Ru; H to 3 Ru"}}, "at_the_top": {"bonds_to_the_slab_Å": {"Si1–Ru(s)": [2.39, 2.4, 2.41, 2.43]}, "own_bonds_Å": {"Si1–H2": 1.56}, "bader_charge_e": 0.32, "bader_charges_e": {"Si1": 0.84, "H2": -0.52}, "work_function_eV": {"clean": 5.2, "with_it": 5.09}, "d_band_centre_of_the_bonded_atoms_when_clean_eV": -1.38, "largest_move_of_a_slab_atom_Å": 0.1, "wavenumbers_cm-1": "644i 246 278 296 439 1774", "structure_Å": "Si1 0.00 0.00 1.28; H2 -0.83 0.96 2.19; Ru(s) 1.28 1.37 -0.26; Ru(s) 1.26 -1.37 -0.23; Ru(s) -1.46 1.43 0.05; Ru(s) -1.48 -1.43 0.04"}}, "run_times": ["a search for a fragment's poses with the learned potential PET-MAD (58 atoms): 87 s on 16 vCPUs (AMD EPYC).", "a search for a step's saddles with the learned potential PET-MAD (58 atoms): 757 s on 16 vCPUs (AMD EPYC).", "rev-vdW-DF2 search for a saddle and its ends in our DFT code, with the learned potential PET-MAD choosing the steps (58 atoms): 504 s on 16 vCPUs (AMD EPYC).", "rev-vdW-DF2 relaxation of a slab in our DFT code (56 atoms): 27 s on 16 vCPUs (AMD EPYC).", "rev-vdW-DF2 single point on a slab in our DFT code, with a search for lower electronic states, 3 runs (56 to 58 atoms): 19 to 472 s each on 16 vCPUs (AMD EPYC, Intel Xeon).", "r²SCAN+rVV10 single point on a slab in our DFT code, with a search for lower electronic states, 2 runs (56 to 58 atoms): 129 to 134 s each on 16 vCPUs (AMD EPYC).", "optB88-vdW single point on a slab in our DFT code, with a search for lower electronic states, 2 runs (56 to 58 atoms): 20 to 45 s each on 16 vCPUs (AMD EPYC).", "RPBE single point on a slab in our DFT code, with a search for lower electronic states, 2 runs (56 to 58 atoms): 23 to 65 s each on 16 vCPUs (AMD EPYC, Intel Xeon).", "searches for saddles and their ends with a learned potential, and not DFT (58 atoms): 13 s on one shared H100.", "rev-vdW-DF2 force constants of an adsorbate by finite differences in our DFT code (58 atoms): 144 s on 16 vCPUs (AMD EPYC)."]}